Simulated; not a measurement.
{"formula": "Ba4ZrTi3O12", "space_group": "I4mm", "property": "large polarons", "method": {"name": "r²SCAN, by Fröhlich's model and Feynman's solution of it, from the band masses, the Born charges and the vibrations at Γ", "program": "dft", "known_error": "In our tests on six simple semiconductors and halides, the electrons' coupling lay within 20% of the value that follows from measurements in five (listed by Devreese, arXiv:cond-mat/0004497) and was half of it in CuCl (whose measured phonon we took from memory), and holes, edges of d or f bands and compounds of Pb, Bi or Po weren't tested."}, "notes": ["The remaining notes are on the crystal's structure and ground state.", "The gap in r²SCAN is typically 20 to 30% too narrow, by our tests."], "caution": "Some of these results are doubtful; see the notes after them.", "structure": {"cell": {"a": 8.073, "c": 8.209}, "sites": [["Ba", "8c", 0.2493, 0.2493, 0], ["Zr", "2a", 0, 0, 0.2525], ["Ti", "2a", 0, 0, 0.7505], ["Ti", "4b", 0, 0.5, 0.2376], ["O", "2a", 0, 0, -0.0004], ["O", "2a", 0, 0, 0.5147], ["O", "4b", 0, 0.5, 0.0163], ["O", "8d", 0.2496, 0, 0.7561], ["O", "8d", 0.2585, 0, 0.2594]], "relaxed_in": "r²SCAN", "starting_structure": "an ordered model of a disordered alloy, made by putting other elements into a structure from the Materials Project or the Crystallography Open Database and relaxing it with the learned potential PET-OMat"}, "values": {"electron_frohlich_coupling": null, "electron_polaron_binding_meV": null, "electron_polaron_mass_m_e": null, "hole_frohlich_coupling": null, "hole_polaron_binding_meV": null, "hole_polaron_mass_m_e": null, "mean_longitudinal_polar_phonon_meV": null}, "ground_state": {"method": "r²SCAN", "program": "dft", "energy_above_hull_meV_per_atom": 7, "magnetic_order": "none"}, "notes_on_the_results": {"notes": ["A vibration at Γ is imaginary, at 235i cm⁻¹, so the crystal would distort. That vibration's kinetic energy is 58% Ti and 42% O. The model can't be solved with that vibration. ε∞, which doesn't depend on the vibrations, is 5.28."]}, "run_times": {"this_property": ["r²SCAN DFPT Γ-point phonons, permittivity and Born charges with their ground state (20 atoms, 4×4×4 k-mesh, 4×4×4 k-mesh for the density and further k-points of its own for the field's response): 51 s on 16 vCPUs (AMD EPYC).", "r²SCAN single point with band energies, 2 runs (20 atoms, 32 k-points, bands at 49 k-points): 10 to 14 s each on 16 vCPUs (AMD EPYC).", "Together these used 20 vCPU-minutes."]}}